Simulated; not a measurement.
{"formula": "BaMo(PO4)2", "space_group": "P-3", "property": "magnetocrystalline anisotropy and orbital moments", "method": {"name": "r²SCAN with spin–orbit coupling, in the projected form, by second variation, and then self-consistently", "program": "dft", "known_error": "Our tests hardly cover such a crystal, and so don't give its error. r²SCAN has no unique form for spins that can tilt. On 60 random magnets with small cells, in the DFT code but with older PAW data and coarser k-meshes, the spin–orbit part in its multicollinear form, which we trust less, differed from the projected form's by a median of 21%, and had the other sign for 6."}, "notes": ["These values belong to the calculated collinear order, which may well not be the real one, and another order would have others.", "With 4d and 5d ions we have set three insulators against measurements, whose sizes are uncertain by a factor of two or three. For SrRu₂O₆ and NaOsO₃ r²SCAN gave the measured easy axis, but a smaller size, by up to about five times, or fifteen with canting left out. For (NH₄)₂ReF₆, with rubidium standing in for its ammonium, it gave about twice the size that a powder's susceptibility suggests, and the other sign.", "The anisotropy is for 0 K, and includes the dipolar energy. We haven't tested the orbital moments against measurements.", "The remaining notes are on the crystal's structure and ground state.", "The gap in r²SCAN+U may be too narrow, but a U on Mo or W can also open a gap in a crystal that is really a metal.", "r²SCAN+U can choose the wrong magnetic order, or give one to a crystal that really has none."], "caution": "Some of these results are doubtful; see the notes after them.", "values": {"anisotropy_constant_MJ_per_m3": -2.5, "anisotropy_energy_meV_per_magnetic_atom": -2.6, "easy_plane_at_right_angles_to": "c", "direction_is_clear_of_the_known_error": null, "spin_magnetisation_T": 0.14, "orbital_moments_μB": {"spins along c": {"Mo": -0.053}, "spins along a": {"Mo": -0.1}}}, "structure": {"cell": {"a": 4.908, "c": 7.824}, "sites": [["Ba", "1a", 0, 0, 0], ["Mo", "1b", 0, 0, 0.5], ["P", "2d", "1/3", "2/3", 0.2739], ["O", "2d", "1/3", "2/3", 0.0805], ["O", "6g", 0.0619, 0.3487, 0.339]], "relaxed_in": "r²SCAN+U (U = 2.7 eV on Mo)", "starting_structure": "a calculated one from the Alexandria database"}, "ground_state": {"method": "r²SCAN+U", "program": "dft", "energy_above_hull_meV_per_atom": 6, "magnetic_order": "ferromagnetic", "kind_of_order_is_decided_in_this_method": false}, "notes_on_the_results": {"notes": ["These values may be far off, even in sign, since it is an insulator whose Mo has 2 of one spin's d orbitals, and none of the other's, over 80% full.", "Spin–orbit coupling is added to the collinear state by second variation, and then self-consistently. In r²SCAN the spin moments within atomic spheres are Mo 1.14 μB. This calculation leaves out the U, so its moments and gap differ from the ground state's. Without spin–orbit coupling, and on a rough k-mesh, the gap is about 0.5 eV. With the coupling, the narrowest in the self-consistent runs is 0.49 eV.", "The spins come out lying in the plane at right angles to c. Along c they cost 2.55 meV per magnetic atom more, so K = −2.50 MJ/m³.", "In meV per magnetic atom, the energy along a less that along c is made of −2.56 from spin–orbit coupling in second variation, +0.02 from making it self-consistent and −0.01 from the dipolar fields between the atoms (without a sample's shape). Half the change in each element's spin–orbit energy is Ba +0.03, Mo −2.48, P +0.01, O −0.05. That splits what two elements cause together equally between them, and would add up to the first part if second order were exact.", "Orbital moments are means over a site's atoms, projected on orthogonalised (Löwdin) atomic orbitals, in second variation, and positive where parallel to the atom's spin.", "The anisotropy field 2|K|/M would be 44.1 T, but no field, magnetic hardness or energy product is given as a value where μ₀M is under 0.2 T.", "The dipolar part is summed over the spin density of the run without spin–orbit coupling. It leaves out each atom's field on itself, taking an atom to be all the points that lie nearest to it.", "In its projected form, r²SCAN sees the spin density only along the direction that is being tested, so a tilt of the spins away from that direction has no exchange field.", "The finest k-mesh has 1,152 points, with a smearing of 0.05 eV. The directions are compared by their free energies at that smearing. The PAW data and the cutoff, of 594 eV, are the defaults of the DFT code.", "The remaining notes are on the crystal's structure and ground state.", "The crystal lies 6 meV per atom above another structure of this formula, one from the Materials Project in space group P-1.", "The magnetic order is undecided, since the lowest states are too close to rank with confidence."]}, "run_times": {"this_property": ["r²SCAN single point, 2 runs (12 atoms, spin-polarised): 12 s (75 k-points) and 12 s (144 k-points) on 16 vCPUs (Intel Xeon).", "NumPy and SciPy, dipolar sum over the spin density: 7 s on 16 vCPUs (Intel Xeon).", "r²SCAN single point with force-theorem magnetic anisotropy, continued from the converged state (12 atoms, 144 k-points, 1,152-point k-mesh for the non-self-consistent bands, spin-polarised): 1.7 min on 16 vCPUs (Intel Xeon).", "r²SCAN+SOC single point, 2 runs (12 atoms, 1,152 k-points, non-collinear): 2.1 to 6.0 min each on 16 vCPUs (Intel Xeon).", "Together these used 2.8 vCPU-hours."]}}